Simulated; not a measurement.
{"formula": "Rb3CePu2S6", "space_group": "C2/m", "property": "a calculation that gave no result", "of": {"calculation": "harmonic phonons", "settings": {"functional": "r2SCAN", "listed": true}}, "method": {"name": "harmonic phonons, for the crystal as relaxed in r²SCAN+rVV10", "program": "dft"}, "notes": ["The remaining notes are on the crystal's structure and ground state.", "r²SCAN leaves the 4f electron of trivalent Ce at the Fermi level, which can make an insulator a metal. A partly filled 4f shell has several states in r²SCAN, and a calculation can end in one that is up to 0.1 eV per atom above the lowest.", "A partly filled 5f shell has several states in r²SCAN, and a calculation can end in one that is up to 0.1 eV per atom above the lowest, with another gap and another ranking of the magnetic orders.", "r²SCAN puts the filled 5f levels of plutonium too high and the empty ones too low, so the real gap may be much wider than r²SCAN's.", "r²SCAN+rVV10 can choose the wrong magnetic order, or give one to a crystal that really has none."], "caution": "The crystal's structure or ground state is in some doubt; see the notes after the results.", "structure": {"cell": {"a": 7.228, "b": 12.624, "c": 7.953, "beta": 107.79}, "sites": [["Rb", "2a", 0, 0, 0], ["Rb", "4g", 0, 0.3342, 0], ["Ce", "2d", 0, 0.5, 0.5], ["Pu", "4h", 0, 0.1667, 0.5], ["S", "4i", 0.2267, 0, 0.6964], ["S", "8j", 0.2343, 0.3313, 0.6966]], "relaxed_in": "r²SCAN+rVV10", "starting_structure": "a calculated one from the Alexandria database"}, "ground_state": {"method": "r²SCAN+rVV10", "program": "dft", "energy_above_hull_meV_per_atom": 0, "magnetic_order": "ferromagnetic", "kind_of_order_is_decided_in_this_method": false}, "notes_on_the_results": {"notes": ["It was stopped before it finished.", "The remaining notes are on the crystal's structure and ground state.", "The ground state's moments on plutonium are the spins alone, without the orbital moments that spin–orbit coupling brings. The real moments on plutonium, and their order, may be quite different, or they may vanish.", "The magnetic order is undecided, since the states that were compared may fill their orbitals differently."]}, "run_times": {"this_calculation": ["r²SCAN+rVV10 single point, 26 runs (12 atoms, 192 k-points, spin-polarised): 5.3 min to 2.0 h each on 16 vCPUs (Intel Xeon), summing to 18 h.", "r²SCAN+rVV10 single point, with its SCF unconverged, 78 runs (24 atoms, 96 k-points, spin-polarised): 20 to 67 min each on 16 vCPUs, summing to 58 h.", "Together these used 1210 vCPU-hours."]}}